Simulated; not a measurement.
{"formula": "Sr2Rh4SnSb3", "space_group": "P-4m2", "property": "electron–phonon coupling and superconductivity", "method": {"name": "An attempt at harmonic phonons and their coupling to the electrons by linear response in r²SCAN, without spin–orbit coupling, and then at the isotropic Eliashberg equations, with an assumed μ* of 0.13, the conventional value (arXiv:cond-mat/9604124), which we take at the phonons' root mean square energy", "program": "dft", "known_error": "In our tests on 39 superconductors it gave 0.3 to 5.5 times the measured transition temperature, and typically 1.3 times, on 20 its λ was typically 1.5 times the value inferred from experiment, and a few metals that hardly superconduct, or don't, got transitions of up to 12 K."}, "caution": "Some of these results are doubtful; see the notes after them.", "values": {"electron_phonon_coupling_lambda": null, "superconducting_temperature_K": null}, "structure": {"cell": {"a": 4.529, "c": 10.736}, "sites": [["Sr", "2g", 0, 0.5, 0.2484], ["Rh", "1a", 0, 0, 0], ["Rh", "1b", 0.5, 0.5, 0], ["Rh", "2g", 0, 0.5, 0.6282], ["Sn", "1c", 0.5, 0.5, 0.5], ["Sb", "1d", 0, 0, 0.5], ["Sb", "2g", 0, 0.5, 0.8722]], "relaxed_in": "r²SCAN", "starting_structure": "a calculated one from the Alexandria database"}, "ground_state": {"method": "r²SCAN", "program": "dft", "energy_above_hull_meV_per_atom": 0, "magnetic_order": "ferromagnetic", "kind_of_order_is_decided_in_this_method": false}, "notes_on_the_results": {"notes": ["No value is given. The ground state has moments, which a run in PBEsol didn't keep, and this calculation is of the crystal without them.", "The run's numbers follow all the same. They may be far off.", "The DFT code relaxed the crystal again in r²SCAN, where its volume is 0.1% smaller. Linear response gave its harmonic phonons and their coupling to the electrons, on a mesh that stands for a supercell 13 Å wide. The electrons' smearing of 0.4 eV, with which the phonons were calculated, can hide a weak charge-density wave. For the sums over the Fermi surface, the phonons and their coupling were interpolated onto a much denser mesh.", "Coupling: λ = 0.69, with 0.87 states per eV per atom at r²SCAN's Fermi level. The density of states is averaged over much less than 0.1 eV, and a mean over that range differs from it. The phonons that couple have a logarithmic mean of 9.0 meV and a root mean square of 12.9 meV, so λ⟨ω²⟩ = 115 meV². That product goes inversely as the mass of the atoms that move, so it weighs light atoms most, and compares the strength of scattering only between crystals of like masses. The highest phonon is 26.4 meV.", "Phonons under 9.3 meV give half of λ. By wavevector, the 36% of the zone that couples most strongly gives half. The three lowest of the 30 branches give 35%. By the atoms that move, Sr gives 0.11, Rh gives 0.29, Sn gives 0.06 and Sb gives 0.23.", "Transition: the isotropic Eliashberg equations give 2.4 K with an assumed repulsion of μ* = 0.13 at the phonons' root mean square energy, 3.3 K with 0.10 and 1.6 K with 0.16. McMillan's formula gives 2.7 K, and Allen and Dynes's 2.8 K.", "The anisotropic equations, which let the gap vary over the Fermi surface as it can in a clean crystal, and follow the density of states away from the Fermi level, give 2.9 K. At a quarter of that temperature, the middle 90% of the states at the Fermi level have gaps of 0.37 to 0.55 meV, a spread of 41% of their mean.", "The coupling makes the electrons 1 + λ = 1.69 times as heavy, and with that their heat capacity over the temperature is γ = 34.86 mJ/(mol K²) per formula unit. The bands alone give a plasma energy of E = 3.7 eV and a Fermi speed of v = 0.36 × 10⁶ m/s, in the mean over directions. Without defects, the London penetration depth is then ħc√(1 + λ)/E = 69 nm. Mitrović's fit gives a superconducting gap of Δ = 0.365 meV for the isotropic transition, and so a coherence length of ħv/(πΔ(1 + λ)) = 124 nm.", "With an eighth of the points on the mesh for the Fermi surface, λ comes out 3% higher, and the transition 0.2 K higher. The density of states on the mesh for the Fermi surface is 9% above the converged one, so λ is probably about as much too high. The figure that is given for the states at the Fermi level is the converged one, and not the mesh's. There were 2 runs, in which the phonons' mesh, the k-points and the Fermi surface's mesh stood for supercells of the following widths. At 13, 38 and 102 Å, the Fermi surface wasn't well resolved, and λ was 0.71. The run at 13, 38 and 153 Å gave this result. The phonons' own mesh wasn't refined. At q = (0, 0, 0.5), q = (0.5, 0, 0.5) and q = (0.5, 0.5, 0.5) in the reciprocal axes of the cell that is given, where a distortion would double the primitive cell, the phonons are merely interpolated, so an instability there could be missed.", "The Fermi level lies on a narrow peak, where the density of states is 39% above its mean over about 0.2 eV either way. The smeared phonons don't feel that peak, and scattering would wash it out, so λ may be too high. Spin fluctuations are left out, and if they are strong here they would lower the transition, or remove it.", "The remaining notes are on the crystal's structure and ground state.", "The magnetic order is undecided, since the lowest states are too close to rank with confidence. DFT often gives a metal weak moments that the real one lacks, so this one's may not be real."]}, "run_times": {"this_property": ["r²SCAN single point, 2 runs (10 atoms): 10 s (75 k-points) and 34 s (384 k-points) on 4 vCPUs (Intel Xeon).", "r²SCAN relaxation (10 atoms, 192 k-points, 4 steps): 12 s on 16 vCPUs (Intel Xeon).", "r²SCAN DFPT electron–phonon coupling with its ground state, Boltzmann resistivity and Eliashberg equations, 2 runs (10 atoms, 216 k-points, 8-point q-mesh): 49 min (4,096-point fine k- and q-mesh) and 85 min (13,824-point fine k- and q-mesh) on 60 vCPUs (Intel Xeon).", "Together these used 134 vCPU-hours."]}}